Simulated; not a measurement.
{"formula": "Hf3TiN4", "space_group": "Pm-3m", "property": "core-level shift in X-ray photoemission", "of": {"line": "N 1s", "reference": "TiN, in space group 225"}, "method": {"name": "r²SCAN without spin–orbit coupling, with a core electron lifted to the Fermi level on one atom in a supercell of 32 atoms, and the valence electrons relaxed (ΔSCF). Our own script subtracts the reference crystal's result", "program": "VASP 6.6.1", "known_error": "Our only tests on magnets were ten lines of Fe, Co, Ni, NiO, Co₃Sn₂S₂, CuBi₂O₄ and VN (to which r²SCAN gives moments), of which divalent Cu's lay 1.5 eV below the measured one, and the others from 0.7 below to 0.4 above, while in ionic oxides without moments most lines were about 1 eV too high."}, "notes": ["The spins were started in the crystal's antiferromagnetic order. The reference, TiN, is calculated with no moments allowed, so any shift includes what the moments themselves do.", "The sites of N are numbered as the structure lists them, and a value without a site is the mean over its atoms.", "A positive shift is a higher binding energy than the reference's. The initial-state part is from the level's depth in the ground state, and the screening part is positive where the hole is screened less well than in the reference. Satellites, vibrations and surfaces are left out.", "The level's depth is from the crystal's own cell, and the screening part from two runs of the supercell with the same settings, with the hole and without. There the hole's atom is a species of its own, and the others may have softer PAW files.", "The reference was calculated at its measured structure."], "caution": "The crystal's structure or ground state is in some doubt; see the notes after the results.", "values": {"binding_energy_from_the_fermi_level_eV": 397.6, "binding_energy_shift_eV": 0.43, "initial_state_part_eV": 0.33, "screening_part_eV": 0.11, "binding_energy_from_the_fermi_level_by_site_eV": {"N1": 397.86, "N2": 397.52}, "binding_energy_shift_by_site_eV": {"N1": 0.69, "N2": 0.35}, "initial_state_part_by_site_eV": {"N1": 0.45, "N2": 0.29}, "screening_part_by_site_eV": {"N1": 0.24, "N2": 0.06}, "counted_from": "the Fermi level", "reference_counted_from": "the Fermi level"}, "structure": {"cell": {"a": 4.469}, "sites": [["Hf", "3c", 0, 0.5, 0.5], ["Ti", "1a", 0, 0, 0], ["N", "1b", 0.5, 0.5, 0.5], ["N", "3d", 0.5, 0, 0]], "relaxed_in": "r²SCAN", "starting_structure": "an ordered model of a disordered alloy, made by putting other elements into a structure from the Materials Project or the Crystallography Open Database and relaxing it with the learned potential PET-OMat"}, "ground_state": {"method": "r²SCAN", "program": "our DFT code", "energy_above_hull_meV_per_atom": 42, "magnetic_order": "antiferromagnetic"}, "notes_on_the_results": {"notes": ["The remaining notes are on the crystal's structure and ground state.", "Only some starts reach its moments, and DFT often gives such a metal moments that the real one lacks, so this one's may not be real.", "Relaxing the crystal in its magnetic order failed or led to another order, so its structure is not its own minimum."]}, "run_times": {"this_property": ["VASP, r²SCAN ground state with its core levels, 2 runs: 46 s (2 atoms, 22×22×22 k-mesh) and 19 min (16 atoms, 504 k-points, spin-polarised) on 16 vCPUs (AMD EPYC).", "VASP, r²SCAN ΔSCF core-level binding energy from a ground state and a core-hole run, 3 runs (4×4×4 k-mesh): from 6.1 min (54 atoms) to 12 min (32 atoms, spin-polarised) on 16 vCPUs (AMD EPYC), summing to 30 min.", "Together these used 13 vCPU-hours.", "Its runs, timed or not, include those on its reference."]}}